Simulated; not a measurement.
{"formula": "NdN", "space_group": "Fm-3m", "property": "relaxed structure and ground state", "method": {"name": "RPBE", "program": "our DFT code", "in_general": "The crystal is relaxed with density functional theory in our DFT code, a plane-wave PAW code, using RPBE, a GGA functional, with spin. DFT starts from a learned potential's guess (PET-MAD or PET-OMat) where that lies near the starting structure, and from the starting structure too where the guess goes far. A few collinear magnetic orders are tried wherever a moment survives, and the relaxation keeps the starting symmetry unless such an order lowers it. All this is at 0 K, for perfectly ordered crystals, without zero-point energy, spin–orbit coupling, a Hubbard U or long-range dispersion forces.", "caveats": ["Holding 4f in the core can leave false steps in formation energy against La and Lu, which keep it in the valence. We haven't measured them in RPBE. A frozen 4f shell overstates the lanthanides' contraction. In our r²SCAN tests against measured cells, insulators' volumes were typically 2% too large with Pr or Nd and 1 to 2% too small with Dy to Tm, against 0.5% too large with Y, La or Lu.", "Our PAW files hold the 4f electrons of Nd in the core, as those of a trivalent ion, so its 4f moments and levels are left out unless a method treats that shell by name."]}, "notes": ["Nd is calculated as trivalent, with its 4f electrons held in the core, so their moment and levels are left out. Its PAW file is pslibrary's, regenerated by Quantum ESPRESSO 7.5's atomic code with an added f projector that was set by agreement with VASP.", "Holding 4f in the core can leave false steps in formation energy against La and Lu, which keep it in the valence. We haven't measured them in RPBE. A frozen 4f shell overstates the lanthanides' contraction. In our r²SCAN tests against measured cells, insulators' volumes were typically 2% too large with Pr or Nd and 1 to 2% too small with Dy to Tm, against 0.5% too large with Y, La or Lu."], "values": {"volume_Å3_per_atom": 17.61, "density_g_per_cm3": 7.46, "formation_energy_eV_per_atom": -1.175, "band_gap_eV": 0.0, "magnetic_order_without_4f_moments": "none"}, "structure": {"cell": {"a": 5.203}, "sites": [["Nd", "4a", 0, 0, 0], ["N", "4b", 0.5, 0.5, 0.5]], "relaxed_in": "RPBE", "starting_structure": "a measured one from the Crystallography Open Database", "before_relaxation": {"space_group": "Fm-3m", "cell": {"a": 5.132}, "sites": [["Nd", "4a", 0, 0, 0], ["N", "4b", 0.5, 0.5, 0.5]]}}, "measured": ["Measured at an unlisted temperature: a = 5.132 Å (Monatshefte für Chemie 111, 945, 1980; COD 1537963). The relaxed volume is 4.2% larger."], "notes_on_the_results": {"notes": ["Relaxed NdN: space group Fm-3m, 2 atoms in the primitive cell, 17.61 Å³ per atom, 7.46 g/cm³", "Neighbours: Nd has 6 N at 2.60 Å and 12 Nd at 3.68 Å [NdN₆ octahedron]. N has 6 Nd at 2.60 Å.", "Formation energy: −1.175 eV per atom, from double hcp Nd (space group P6_3/mmc) and N₂ molecules.", "Magnetism: no moments. No lower state came from starting with parallel spins. Nd's 4f moment is left out, since its 4f electrons are held in the core.", "Band gap (RPBE): none, as the valence and conduction bands overlap, by at least 0.08 eV. The density of states at the Fermi level, averaged over about 0.1 eV, is 0.02 per eV per atom."]}, "run_times": {"this_calculation": ["Our DFT code, RPBE single point, 4 runs (2 atoms): from 1 s (7×7×7 k-mesh, spin-polarised) to 2 s (12×12×12 k-mesh, spin-polarised, light settings) on 4 vCPUs (AMD EPYC), summing to 6 s.", "Our DFT code, RPBE relaxation, 2 runs (2 atoms): 4 s (14×14×14 k-mesh, 6 steps) and 5 s (18×18×18 k-mesh, 4 steps) on 4 vCPUs (AMD EPYC).", "Our DFT code, RPBE single point with band energies, 3 runs (2 atoms, 11×11×11 k-mesh): from 1 s (bands at 199 k-points) to 3 s (bands at 624 k-points) on 4 vCPUs (AMD EPYC), summing to 5 s.", "Together these used 80 vCPU-seconds."]}}